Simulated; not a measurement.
{"material": "amorphous Dy₀.₇Ta₀.₃O₁.₅₄N₀.₁₇ on GaAs", "family": "amorphous insulators on silicon, germanium and other cubic channels", "design": {"channel": "GaAs", "host": "Dy", "guest": "Ta", "share": 0.3, "nitrogen": 0.1}, "what": "band alignment of amorphous Dy₀.₇Ta₀.₃O₁.₅₄N₀.₁₇ and GaAs(001), as the mean of 10 stacks", "method": "A stack is periodic, with two abrupt interfaces on GaAs(001), and has no native oxide, interlayer, hydrogen or fixed charge. Both of the channel's faces end in Ga. The insulator has just enough extra anions to take the electrons of the faces' cut bonds. The insulator was melted and quenched between the faces by the learned potential PET-MAD, with every mass set to 25 u, under restraints that keep the channel whole, its back bonds free of anions, the anions apart and the film unpolarised. Then r²SCAN relaxed it for up to about eight steps at one k-point, with the channel's inner planes held, and lined up the two sides by the potentials at their atoms. The insulator's edges are medians over 6 cells of the glass alone, which PET-MAD quenched and r²SCAN relaxed. They are from PBE0 with 1/ε∞ of exact exchange, in one snapshot of PET-MAD's zero-point and 300 K vibrations. The channel's edges are HSE06's at r²SCAN's lattice, with the valence edge raised as spin–orbit coupling raises r²SCAN's. The code is our DFT code, but for the channel's lattice and spin–orbit shift and the glass's ε∞, which are VASP's. The optical permittivity is from r²SCAN in VASP.", "check_against_measurements": {"summary": "This method failed its check, against internal photoemission from one group on 12 channels and photoemission from seven groups on silicon. Between channels, a change in the insulator's conduction edge over the channel's valence edge was 0.68 eV off (root mean square), where 0.5 was allowed and predicting no change gives 0.70. A change of insulator was 0.69 eV off for electrons, against 0.64, and 0.87 for holes, against 0.92. Without silica, both were about twice as far off as predicting no change. Against internal photoemission, the conduction edges of insulators other than silica lay 0.5 eV too low on silicon, on average, and 0.5 eV too high on germanium. Barriers for holes were 0.7 eV too high on average, and Al₂O₃'s and HfO₂'s on silicon 0.9 to 2.3 eV too high. Nine of the alloy channels weren't compared, SiGe among them. The channel's gap, which the barrier for electrons subtracts, is unchecked, as are the density, the permittivity and the bonds.", "properties": {}}, "known_limit": "Where our DFT code holds a lanthanide's 4f shell in the core, it uses pslibrary's PAW files with an added f projector. That projector was set by agreement with VASP, so a repeat in VASP isn't wholly independent.", "caveats": ["The potential feels no long-range field, and it sets where the ions near the interface end up, and so the interface's dipole. Melting eight pairs again in r²SCAN moved their mean barriers by up to 0.7 eV, and the standard errors leave that out.", "A stack has a gap if r²SCAN gives it over 0.3 eV at its one k-point. The others are averaged in, and the mean is unsound if they are the majority.", "The learned potential treated Dy as Y. DFT has Dy with its 4f shell in the core, so the edges leave out any 4f levels.", "By our own rule, a cell is partly crystallised if its cations' strongest Bragg peak is over half a perfect crystal's. Glassy ones have 0.15 to 0.4 of it, and some lie between.", "The hybrid's gaps of these glasses can miss those of real films by about 2 eV either way. Silica's is 9.9 eV against a measured 8.9 (Afanas'ev and Stesmans, 2000)."], "percent_of_stacks_with_a_gap": 100.0, "channel_gap_ev": 1.231, "values": {"electron_barrier_ev": 1.532, "hole_barrier_ev": 2.531, "insulator_gap_ev": 5.295, "density_g_cm3": 8.126, "optical_permittivity": 4.046}, "standard_errors_of_sampling": {"electron_barrier_ev": 0.06, "hole_barrier_ev": 0.075, "insulator_gap_ev": 0.105, "density_g_cm3": 0.055, "optical_permittivity": 0.046}, "standard_deviation_between_stacks_ev": 0.101, "with_the_glass_edges_from": {"r2scan": {"electron_barrier_ev": 0.923, "hole_barrier_ev": 1.636}, "hse06": {"electron_barrier_ev": 1.292, "hole_barrier_ev": 2.196}, "dielectric_dependent_pbe0_at_rest": {"electron_barrier_ev": 1.631, "hole_barrier_ev": 2.564}}, "partly_crystallised_but_counted_with_the_rest": {"stacks": "2 of 10", "cells_of_the_glass": "0 of 6"}, "definitions": "The barrier for holes is the channel's valence edge less the insulator's, and that for electrons is the insulator's conduction edge less the channel's. By our own rule, the glass's valence edge passes over one filled level for every 20 anions, which in oxides usually puts it 0.2 to 0.7 eV under the highest, and with nitrogen can put it further. Its conduction edge passes over up to as many empty levels that are spread over fewer than ten atoms.", "run_times": ["r²SCAN and HSE06 on the channel's crystal in our DFT code (8 atoms): 46 s on 16 vCPUs (Intel Xeon).", "melt, quench and vibrations of the glass with PET-MAD, 6 runs (98 atoms): 802 to 1,254 s each on 4 vCPUs (Intel Xeon).", "r²SCAN relaxation of the glass in our DFT code, 6 runs (98 atoms): 187 to 1,142 s each on 16 vCPUs (AMD EPYC, Intel Xeon).", "levels of the glass in our DFT code, once with HSE06 and twice with dielectric-dependent PBE0, 6 runs (98 atoms): 209 to 432 s each on 16 vCPUs (AMD EPYC, Intel Xeon).", "melt and quench of the insulator on the channel with PET-MAD, 10 runs (227 atoms): 581 to 1,130 s each on 16 vCPUs (AMD EPYC, Intel Xeon).", "r²SCAN relaxation of the stack in our DFT code, 10 runs (227 atoms): 309 to 1,082 s each on 16 vCPUs (AMD EPYC, Intel Xeon)."]}